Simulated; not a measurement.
{"formula": "La6MnSn2S14", "space_group": "P3", "property": "band gap and magnetic moments under pressure", "method": {"name": "r²SCAN, from cells of slightly less and more volume with the shape and atoms relaxed, at 0 K", "program": "dft", "known_error": "In our tests of r²SCAN on nine mostly stiff crystals without moments, the gap's dE/d ln V was on average 1.0 eV from the measured one and its dE/dP 7 meV per GPa, though a soft crystal's error per GPa can be many times that, and those tests say nothing of a magnet's slopes."}, "notes": ["The slopes leave out spin–orbit coupling, which can change them.", "The remaining notes are on the crystal's structure and ground state.", "r²SCAN can choose the wrong magnetic order, or give one to a crystal that really has none."], "caution": "Some of these results are doubtful; see the notes after them.", "structure": {"cell": {"a": 10.364, "c": 6.05}, "sites": [["La", "3d", 0.1338, 0.3559, 0], ["La", "3d", 0.3573, 0.2248, 0.4958], ["Mn", "1a", 0, 0, 0.7218], ["Sn", "1b", "1/3", "2/3", 0.578], ["Sn", "1c", "2/3", "1/3", 0.0703], ["S", "1b", "1/3", "2/3", 0.189], ["S", "1c", "2/3", "1/3", 0.6821], ["S", "3d", 0.0921, 0.2451, 0.4837], ["S", "3d", 0.092, 0.5755, 0.7423], ["S", "3d", 0.2443, 0.15, 0.9537], ["S", "3d", 0.5145, 0.0924, 0.236]], "relaxed_in": "r²SCAN", "starting_structure": "a guess, made by putting other elements into another crystal's structure, and relaxing or resizing it with learned potentials"}, "values": {"gap_slope_with_pressure_meV_per_GPa": -5.4, "gap_slope_with_log_volume_eV": 0.32, "least_direct_gap_slope_with_log_volume_eV": null, "log_moment_slope_with_log_volume": 0.0, "hydrostatic_bulk_modulus_GPa": 58.6}, "ground_state": {"method": "r²SCAN", "program": "dft", "energy_above_hull_meV_per_atom": 0, "band_gap_eV": 1.82, "band_gap_with_spin_orbit_eV": 1.83, "magnetic_order": "ferromagnetic", "kind_of_order_is_decided_in_this_method": false}, "notes_on_the_results": {"notes": ["With 2% less and more volume (steps of 0.02 in ln V), and the shape and atoms relaxed, in the same magnetic order, the pressure changes by +1.24 and −1.11 GPa, which is a bulk modulus of 58.6 GPa. Each 1% of volume changes a by 0.26% and c by 0.47%.", "The r²SCAN gap changes by −8 meV when squeezed and by +5 meV when stretched, so dE/d ln V is 0.32 eV and dE/dP is −5.4 meV per GPa.", "The least direct gap changes by +7 meV when squeezed and by −17 meV when stretched. Those make no single slope. The squeezed side alone gives a dE/d ln V of −0.37 eV and the stretched side −0.83, and neither counts as a result.", "The integral of the spin density's size, which is 0.22 μB per atom, changes by 0.00% when squeezed and by 0.00% when stretched, so d ln m/d ln V is 0.00. The net moment doesn't change.", "A slope of under 1 eV in the volume is within the method's error, so even its sign is unsure.", "The remaining notes are on the crystal's structure and ground state.", "The magnetic order is undecided, since the lowest states are too close to rank with confidence.", "The gap depends on the order: in r²SCAN and on the same k-points, another state, with opposed spins and no net moment, has a gap that is 0.14 eV wider.", "Without a U, the gap in r²SCAN of a compound with moments on an open d shell can be several times too narrow."]}, "run_times": {"this_property": ["r²SCAN relaxation in a fixed cell, 7 runs (23 atoms, 72 k-points, spin-polarised): from 39 s (1 step) to 2.0 min (5 steps) on 16 vCPUs (AMD EPYC), summing to 9.4 min.", "r²SCAN single point with band energies, 3 runs (23 atoms, 72 k-points, bands at 28 k-points, spin-polarised): 57 to 74 s each on 16 vCPUs (AMD EPYC), summing to 3.2 min.", "Together these used 3.4 vCPU-hours."]}}